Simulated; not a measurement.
{"formula": "HfCoAs", "space_group": "F-43m", "property": "lattice thermal conductivity", "of": {"temperature_K": 600}, "method": {"name": "the phonons' Boltzmann equation with three-phonon, four-phonon and isotope scattering, and wave-like tunnelling between branches, on forces from r²SCAN", "program": "The DFT code, phono3py 4.13 and FourPhonon 1.3, with our own scripts for the force constants", "known_error": "In our test of r²SCAN near 300 K on 44 crystals that are bonded in three dimensions, it lay typically 13% above single crystals' measured values and 50% above polycrystals', and one in ten was off by a factor of 2."}, "notes": ["The crystal is taken as perfectly ordered, and any mixing of its elements on one kind of site, as in a solid solution, would usually lower the conductivity, and greatly if their masses differ widely.", "The conductivity is a mean over directions, for the perfect lattice as it is at 0 K, whether or not that survives to this temperature.", "The force constants were fitted to the forces in 78 randomly displaced supercells, with Born charges found by perturbation theory with r²SCAN.", "The strongest bonds set the cubic forces' share, which says little of a loosely held atom.", "The carriers' medians are weighted by the heat that each mode carries, and that of the free path needn't be the product of the other two. These medians follow whichever modes still carry the heat, so more scattering can raise them.", "Branches are counted from the lowest at each wavevector.", "The phonons' mesh has 4,913 wavevectors, and a listed mode's share of the heat is that of all its equivalent wavevectors together. The modes nearest Γ also stand for the longer waves that the mesh misses, so their shares, and those of the lowest frequencies, depend on the mesh.", "Tunnelling between branches is in the conductivity, and is left out of the shares of the heat and of the medians.", "The grains' walls are taken to scatter every phonon.", "Wavevectors q are in the reciprocal axes of the conventional cell.", "The values leave out spin–orbit coupling.", "The remaining notes are on the crystal's structure and ground state.", "The gap in r²SCAN is typically 20 to 30% too narrow, by our tests."], "structure": {"cell": {"a": 5.769}, "sites": [["Hf", "4a", 0, 0, 0], ["Co", "4c", 0.25, 0.25, 0.25], ["As", "4b", 0.5, 0.5, 0.5]], "relaxed_in": "r²SCAN", "starting_structure": "a calculated one from the Alexandria database"}, "values": {"conductivity_W_per_m_K": 9.4, "isotopically_pure_conductivity_W_per_m_K": 9.4, "conductivity_in_100_nm_grains_W_per_m_K": 6.3, "frequency_below_which_heat_is_carried_in_100_nm_grains_cm-1": {"50%": 83, "90%": 201}, "percent_of_heat_by_the_lowest_three_branches_in_100_nm_grains": 85, "lattice_thermal_diffusivity_mm2_per_s": 3.7, "isochoric_heat_capacity_MJ_per_m3_K": 2.54, "heat_carriers": {"median_free_path_nm": 44, "median_speed_km_per_s": 2.7, "median_lifetime_ps": 15, "percent_of_heat_capacity_that_carries_half_the_heat": 2.1}, "frequency_below_which_heat_is_carried_cm-1": {"50%": 74, "90%": 192}, "percent_of_heat_by_frequency_cm-1": {"0 to 50": 19, "50 to 75": 34, "75 to 100": 21, "100 to 125": 10, "125 to 150": 4, "150 to 175": 0, "175 to 200": 3, "200 to 225": 4, "over 225": 4}, "percent_of_heat_by_branch": {"1": 27, "2": 29, "3": 34, "4": 3, "5": 3, "6": 1, "7 to 9": 3}, "modes_that_carry_the_most_heat": [{"branch": 3, "at": "q = (3/17, 1/17, 1/17)", "equivalent_wavevectors": 24, "frequency_cm-1": 58, "speed_km_per_s": 4.9, "lifetime_ps": 35, "percent_of_heat": 5.0}, {"branch": 3, "at": "q = (1/17, 1/17, 1/17)", "equivalent_wavevectors": 8, "frequency_cm-1": 31, "speed_km_per_s": 5.1, "lifetime_ps": 50, "percent_of_heat": 3.6}, {"branch": 3, "at": "q = (2/17, 2/17, 2/17)", "equivalent_wavevectors": 8, "frequency_cm-1": 60, "speed_km_per_s": 4.9, "lifetime_ps": 49, "percent_of_heat": 2.3}, {"branch": 3, "at": "q = (3/17, 3/17, 1/17)", "equivalent_wavevectors": 24, "frequency_cm-1": 75, "speed_km_per_s": 4.7, "lifetime_ps": 19, "percent_of_heat": 2.2}, {"branch": 3, "at": "q = (4/17, 2/17, 0)", "equivalent_wavevectors": 24, "frequency_cm-1": 77, "speed_km_per_s": 4.7, "lifetime_ps": 18, "percent_of_heat": 2.1}, {"branch": 2, "at": "q = (5/17, 3/17, 1/17)", "equivalent_wavevectors": 48, "frequency_cm-1": 58, "speed_km_per_s": 2.8, "lifetime_ps": 25, "percent_of_heat": 2.0}, {"branch": 3, "at": "q = (2/17, 0, 0)", "equivalent_wavevectors": 6, "frequency_cm-1": 35, "speed_km_per_s": 5.2, "lifetime_ps": 35, "percent_of_heat": 1.8}, {"branch": 1, "at": "q = (5/17, 3/17, 1/17)", "equivalent_wavevectors": 48, "frequency_cm-1": 57, "speed_km_per_s": 2.6, "lifetime_ps": 22, "percent_of_heat": 1.6}], "heat_capacity_weighted_anharmonic_linewidth_percent_of_frequency": 1.1, "cubic_forces_at_classical_thermal_displacements_percent_of_harmonic": 16, "four_phonon_percent_of_heat_carrying_phonons_scattering": 8, "tunnelling_percent_of_conductivity": 1}, "ground_state": {"method": "r²SCAN", "program": "dft", "energy_above_hull_meV_per_atom": 0, "magnetic_order": "none"}, "notes_on_the_results": {"notes": ["The conductivity would be 10% higher without four-phonon scattering, and 2% lower in the relaxation-time approximation.", "Our own correction for the longest sound waves, which phono3py's mesh samples poorly, gives 6% of the conductivity.", "By the fitted force constants, the lowest optical mode at Γ is 202 cm⁻¹, with 67% of its kinetic energy on As and 32% on Hf; and the lowest mode of the waves that double the cell, at L, is 111 cm⁻¹, moving the atoms mostly across the wavevector, with 79% of its kinetic energy on Hf and 18% on Co. A mode can be low because its atoms are heavy, so these shares needn't show which atom is held most loosely.", "A separate calculation of its harmonic spectrum, by frozen waves, found no imaginary mode at its own wavevectors."]}, "run_times": {"this_property": ["Drawing of randomly displaced supercells: 1 s on 4 vCPUs (AMD EPYC).", "r²SCAN single point, 78 runs: from 19 s (18 atoms, 18 k-points) to 63 s (24 atoms, 24 k-points) on 4 vCPUs (AMD EPYC), summing to 45 min.", "r²SCAN single point, 4 runs (30 atoms): from 22 s (36 k-points) to 31 s (48 k-points) on 16 vCPUs (AMD EPYC), summing to 1.8 min.", "r²SCAN DFPT permittivity and Born charges with their ground state (3 atoms, 7×7×7 k-mesh, further k-points of its own for the field's response): 12 s on 4 vCPUs (AMD EPYC).", "phono3py and FourPhonon, phonon Boltzmann transport with three-phonon scattering and randomly sampled four-phonon processes, after a fit of force constants to given forces (3 atoms, 4,913 three-phonon q-points): 93 s on 16 vCPUs (AMD EPYC).", "Together these used 3.9 vCPU-hours."]}}